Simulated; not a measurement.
{"formula": "Y2Si", "space_group": "C2/m", "property": "magnetic moments under pressure", "method": {"name": "r²SCAN, from cells of slightly less and more volume with the shape and atoms relaxed, at 0 K", "program": "dft", "known_error": "In our tests of r²SCAN on three strongly magnetic metals, the net moment's fall with pressure was within 12% of the measured one in two of them, but three times too small in YFe₂, and in 29 crystals whose d ln m/d ln V was 1 or more, another meta-GGA found no magnetic order in half, and typically differed by a factor of two in the rest."}, "caution": "The crystal's structure or ground state is in some doubt; see the notes after the results.", "structure": {"cell": {"a": 11.248, "b": 4.177, "c": 8.12, "beta": 125.82}, "sites": [["Y", "4i", 0.0803, 0, 0.3566], ["Y", "4i", 0.3256, 0, 0.9255], ["Si", "4i", 0.3746, 0, 0.3444]], "relaxed_in": "r²SCAN", "starting_structure": "a calculated one from the Alexandria database"}, "values": {"log_moment_slope_with_log_volume": -0.32, "hydrostatic_bulk_modulus_GPa": 61.3}, "ground_state": {"method": "r²SCAN", "program": "dft", "energy_above_hull_meV_per_atom": 100, "magnetic_order": "antiferromagnetic"}, "notes_on_the_results": {"notes": ["With 2% less and more volume (steps of 0.02 in ln V), and the shape and atoms relaxed, in the same magnetic order, the pressure changes by +1.28 and −1.17 GPa, which is a bulk modulus of 61.3 GPa. Each 1% of volume changes a by 0.46%, b by 0.28% and c by 0.35%, and the angles too.", "The integral of the spin density's size, which is 0.36 μB per atom, changes by +0.54% when squeezed and by −0.75% when stretched, so d ln m/d ln V is −0.32.", "The remaining notes are on the crystal's structure and ground state.", "Only some starts reach its moments, and DFT often gives such a metal moments that the real one lacks, so this one's may not be real."]}, "run_times": {"this_property": ["r²SCAN relaxation in a fixed cell, 9 runs (6 atoms, 576 k-points, spin-polarised): from 36 s (3 steps) to 2.1 min (4 steps) on 16 vCPUs, summing to 10 min."]}}